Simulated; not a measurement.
{"material": "amorphous Hf₀.₅Ti₀.₅O₁.₄₅N₀.₃₆ on GaN", "family": "amorphous insulators on GaN and silicon carbide", "design": {"channel": "GaN", "host": "Hf", "guest": "Ti", "share": 0.5, "nitrogen": 0.2}, "what": "one periodic stack of amorphous Hf₀.₅Ti₀.₅O₁.₄₅N₀.₃₆ and GaN(0001), with two interfaces", "formula": "Ga120Hf20Ti20H18N136O65", "method": "Quenched from the melt with the learned potential PET-MAD, and partly relaxed in r²SCAN with the channel's inner planes held. The barriers use this stack's line-up, HSE06 edges for the channel, and dielectric-dependent PBE0 edges for the vibrating glass. The channel is two mirrored halves, whose backs are capped with hydrogen and face each other across a gap.", "check_against_measurements": {"summary": "Barriers for holes were compared with 18 photoemission values from three groups, mostly of simple oxides on GaN. A change of insulator within one group's values was 0.63 eV off, against 1.03 eV for predicting no change, but among the metal oxides alone it was hardly better than predicting no change. Barriers for electrons failed the same check (1.6 eV off, no better than no change), and oxynitrides, the interface's own dipole and the other properties are unchecked.", "properties": {"barrier for holes": {"bar": "missed, with an error in a change of 0.63 eV, where 0.5 was allowed and predicting no change gives 1.03", "least_change_taken_as_resolved": "0.65 eV"}}, "failed": {"barrier for electrons": "an error in a change of 1.63 eV, against a bar of 0.50 and 1.60 for predicting no change"}}, "known_limit": "Against 12 measured cases on GaN and SiC, ten of this method's conduction edges were within about 0.8 eV, as often high as low. MgO's was about 3 eV too low, and that of an oxide of Al and Ti 1.5 eV too high. So a change in the barrier for electrons between insulators was no better than predicting none.", "caveats": ["By our own rule, a cell is partly crystallised if its cations' strongest Bragg peak is over half a perfect crystal's. Glassy ones have 0.15 to 0.4 of it, and some lie between.", "The hybrid's gaps of these glasses can miss those of real films by about 2 eV either way. Silica's is 9.9 eV against a measured 8.9 (Afanas'ev and Stesmans, 2000), and MgO's barriers on GaN are 2.3 eV for holes and 0.1 for electrons, against a measured 1.2 and 2.8 (Supardan and colleagues, 2019)."], "against_photoemission": "This very pair wasn't compared. In the check's HfO₂ on GaN, the barrier for holes is 0.31 eV above the median of 2 series of measurements (whose values span 1.3 eV). In the check's TiO₂ on GaN, the insulator's conduction edge over the channel's valence edge is 0.53 eV above one group's measured value, and the barrier for holes is 0.34 eV above one group's measured value. Nitrogen moves the valence edge, and this design may miss by another amount.", "quench_ps": 13.8, "partly_crystallised": false, "strongest_bragg_peak_of_the_cations": 0.459, "barriers_ev": {"electrons": 1.259, "holes": -0.407}, "r2scan_gap_at_one_k_point_ev": 1.384, "largest_force_left_ev_angstrom": 0.052, "structure_from_learned_potential": {"lattice_angstrom": [[9.567, 5.524, 0.0], [-9.567, 5.524, 0.0], [0.0, 0.0, 46.445]], "sites_fractional": [["Ga", 0.9971, 0.4997, 0.6056], ["Ga", 0.1623, 0.8306, 0.6034], ["Ga", 0.9945, 0.0009, 0.6063], ["Ga", 0.156, 0.3287, 0.6028], ["Ga", 0.3306, 0.6617, 0.6024], ["Ga", 0.3266, 0.1614, 0.602], ["Ga", 0.4935, 0.4956, 0.6034], ["Ga", 0.6649, 0.831, 0.605], ["Ga", 0.4933, 0.9941, 0.6039], ["Ga", 0.6594, 0.328, 0.6037], ["Ga", 0.8304, 0.6653, 0.6055], ["Ga", 0.8256, 0.1639, 0.6036], ["N", 0.1645, 0.6655, 0.5903], ["N", 0.3293, 0.9955, 0.5898], ["N", 0.1604, 0.1644, 0.5901], ["N", 0.3267, 0.4942, 0.5898], ["N", 0.4979, 0.8304, 0.5906], ["N", 0.4945, 0.33, 0.59], ["N", 0.6621, 0.6613, 0.5909], ["N", 0.8304, 0.999, 0.5903], ["N", 0.6581, 0.1611, 0.5897], ["N", 0.8279, 0.4967, 0.5914], ["N", 0.9968, 0.8341, 0.591], ["N", 0.9921, 0.3327, 0.5901], ["Ga", 0.1661, 0.6665, 0.5482], ["Ga", 0.3332, 0.9992, 0.5478], ["Ga", 0.1651, 0.166, 0.5481], ["Ga", 0.3327, 0.4991, 0.5478], ["Ga", 0.5006, 0.8335, 0.5483], ["Ga", 0.4999, 0.3332, 0.5479], ["Ga", 0.6667, 0.6662, 0.5486], ["Ga", 0.8334, 0.9999, 0.5485], ["Ga", 0.6657, 0.1661, 0.548], ["Ga", 0.8331, 0.5, 0.5489], ["Ga", 0.9995, 0.834, 0.5487], ["Ga", 0.9986, 0.3336, 0.5482], ["N", 0.0, 0.5, 0.5344], ["N", 0.1667, 0.8333, 0.5344], ["N", 0.0, 0.0, 0.5344], ["N", 0.1667, 0.3333, 0.5344], ["N", 0.3333, 0.6667, 0.5344], ["N", 0.3333, 0.1667, 0.5344], ["N", 0.5, 0.5, 0.5344], ["N", 0.6667, 0.8333, 0.5344], ["N", 0.5, 0.0, 0.5344], ["N", 0.6667, 0.3333, 0.5344], ["N", 0.8333, 0.6667, 0.5344], ["N", 0.8333, 0.1667, 0.5344], ["Ga", 0.0, 0.5, 0.4923], ["Ga", 0.1667, 0.8333, 0.4923], ["Ga", 0.0, 0.0, 0.4923], ["Ga", 0.1667, 0.3333, 0.4923], ["Ga", 0.3333, 0.6667, 0.4923], ["Ga", 0.3333, 0.1667, 0.4923], ["Ga", 0.5, 0.5, 0.4923], ["Ga", 0.6667, 0.8333, 0.4923], ["Ga", 0.5, 0.0, 0.4923], ["Ga", 0.6667, 0.3333, 0.4923], ["Ga", 0.8333, 0.6667, 0.4923], ["Ga", 0.8333, 0.1667, 0.4923], ["N", 0.1667, 0.6667, 0.4785], ["N", 0.3333, 1.0, 0.4785], ["N", 0.1667, 0.1667, 0.4785], ["N", 0.3333, 0.5, 0.4785], ["N", 0.5, 0.8333, 0.4785], ["N", 0.5, 0.3333, 0.4785], ["N", 0.6667, 0.6667, 0.4785], ["N", 0.8333, 1.0, 0.4785], ["N", 0.6667, 0.1667, 0.4785], ["N", 0.8333, 0.5, 0.4785], ["N", 0.0, 0.8333, 0.4785], ["N", 1.0, 0.3333, 0.4785], ["Ga", 0.1667, 0.6667, 0.4363], ["Ga", 0.3333, 1.0, 0.4363], ["Ga", 0.1667, 0.1667, 0.4363], ["Ga", 0.3333, 0.5, 0.4363], ["Ga", 0.5, 0.8333, 0.4363], ["Ga", 0.5, 0.3333, 0.4363], ["Ga", 0.6667, 0.6667, 0.4363], ["Ga", 0.8333, 1.0, 0.4363], ["Ga", 0.6667, 0.1667, 0.4363], ["Ga", 0.8333, 0.5, 0.4363], ["Ga", 0.0, 0.8333, 0.4363], ["Ga", 1.0, 0.3333, 0.4363], ["N", 0.0, 0.5, 0.4226], ["N", 0.1667, 0.8333, 0.4226], ["N", 0.0, 0.0, 0.4226], ["N", 0.1667, 0.3333, 0.4226], ["N", 0.3333, 0.6667, 0.4226], ["N", 0.3333, 0.1667, 0.4226], ["N", 0.5, 0.5, 0.4226], ["N", 0.6667, 0.8333, 0.4226], ["N", 0.5, 0.0, 0.4226], ["N", 0.6667, 0.3333, 0.4226], ["N", 0.8333, 0.6667, 0.4226], ["N", 0.8333, 0.1667, 0.4226], ["Ga", 0.0, 0.5, 0.3804], ["Ga", 0.1667, 0.8333, 0.3804], ["Ga", 0.0, 0.0, 0.3804], ["Ga", 0.1667, 0.3333, 0.3804], ["Ga", 0.3333, 0.6667, 0.3804], ["Ga", 0.3333, 0.1667, 0.3804], ["Ga", 0.5, 0.5, 0.3804], ["Ga", 0.6667, 0.8333, 0.3804], ["Ga", 0.5, 0.0, 0.3804], ["Ga", 0.6667, 0.3333, 0.3804], ["Ga", 0.8333, 0.6667, 0.3804], ["Ga", 0.8333, 0.1667, 0.3804], ["N", 0.1667, 0.6667, 0.3666], ["N", 0.3333, 1.0, 0.3666], ["N", 0.1667, 0.1667, 0.3666], ["N", 0.3333, 0.5, 0.3666], ["N", 0.5, 0.8333, 0.3666], ["N", 0.5, 0.3333, 0.3666], ["N", 0.6667, 0.6667, 0.3666], ["N", 0.8333, 1.0, 0.3666], ["N", 0.6667, 0.1667, 0.3666], ["N", 0.8333, 0.5, 0.3666], ["N", 0.0, 0.8333, 0.3666], ["N", 1.0, 0.3333, 0.3666], ["H", 0.3333, 1.0, 0.3447], ["H", 0.1667, 0.1667, 0.3447], ["H", 0.3333, 0.5, 0.3447], ["H", 0.5, 0.8333, 0.3447], ["H", 0.6667, 0.6667, 0.3447], ["H", 0.6667, 0.1667, 0.3447], ["H", 0.8333, 0.5, 0.3447], ["H", 0.0, 0.8333, 0.3447], ["H", 1.0, 0.3333, 0.3447], ["Ga", 0.0114, 0.5109, 0.0011], ["Ga", 0.1713, 0.8389, 0.9979], ["Ga", 0.0109, 0.0063, 0.9987], ["Ga", 0.1791, 0.342, 0.9991], ["Ga", 0.3356, 0.6714, 0.0007], ["Ga", 0.3376, 0.171, 0.999], ["Ga", 0.5026, 0.5018, 0.998], ["Ga", 0.6686, 0.8345, 0.0066], ["Ga", 0.4981, 0.0031, 0.0001], ["Ga", 0.6695, 0.3386, 0.0011], ["Ga", 0.8426, 0.6719, 0.0002], ["Ga", 0.8377, 0.1726, 0.0072], ["N", 0.1728, 0.6755, 0.0152], ["N", 0.3342, 0.0048, 0.0143], ["N", 0.1713, 0.1724, 0.0136], ["N", 0.3413, 0.5072, 0.0143], ["N", 0.505, 0.8399, 0.014], ["N", 0.5028, 0.3375, 0.0137], ["N", 0.6712, 0.6685, 0.0129], ["N", 0.8386, 0.0034, 0.0124], ["N", 0.6693, 0.1699, 0.0137], ["N", 0.8387, 0.5027, 0.0143], ["N", 0.005, 0.84, 0.0138], ["N", 0.0076, 0.3383, 0.0128], ["Ga", 0.1675, 0.6689, 0.0563], ["Ga", 0.332, 0.0003, 0.0557], ["Ga", 0.1681, 0.1676, 0.0555], ["Ga", 0.3347, 0.5008, 0.0558], ["Ga", 0.4982, 0.8337, 0.0567], ["Ga", 0.4991, 0.3333, 0.0557], ["Ga", 0.6667, 0.6642, 0.0563], ["Ga", 0.8358, 0.0001, 0.0572], ["Ga", 0.6647, 0.1669, 0.0567], ["Ga", 0.8342, 0.5004, 0.0561], ["Ga", 0.0018, 0.8342, 0.0556], ["Ga", 0.0039, 0.3366, 0.0565], ["N", 0.0, 0.5, 0.0697], ["N", 0.1667, 0.8333, 0.0697], ["N", 0.0, 0.0, 0.0697], ["N", 0.1667, 0.3333, 0.0697], ["N", 0.3333, 0.6667, 0.0697], ["N", 0.3333, 0.1667, 0.0697], ["N", 0.5, 0.5, 0.0697], ["N", 0.6667, 0.8333, 0.0697], ["N", 0.5, 0.0, 0.0697], ["N", 0.6667, 0.3333, 0.0697], ["N", 0.8333, 0.6667, 0.0697], ["N", 0.8333, 0.1667, 0.0697], ["Ga", 0.0, 0.5, 0.1118], ["Ga", 0.1667, 0.8333, 0.1118], ["Ga", 0.0, 0.0, 0.1118], ["Ga", 0.1667, 0.3333, 0.1118], ["Ga", 0.3333, 0.6667, 0.1118], ["Ga", 0.3333, 0.1667, 0.1118], ["Ga", 0.5, 0.5, 0.1118], ["Ga", 0.6667, 0.8333, 0.1118], ["Ga", 0.5, 0.0, 0.1118], ["Ga", 0.6667, 0.3333, 0.1118], ["Ga", 0.8333, 0.6667, 0.1118], ["Ga", 0.8333, 0.1667, 0.1118], ["N", 0.1667, 0.6667, 0.1256], ["N", 0.3333, 1.0, 0.1256], ["N", 0.1667, 0.1667, 0.1256], ["N", 0.3333, 0.5, 0.1256], ["N", 0.5, 0.8333, 0.1256], ["N", 0.5, 0.3333, 0.1256], ["N", 0.6667, 0.6667, 0.1256], ["N", 0.8333, 1.0, 0.1256], ["N", 0.6667, 0.1667, 0.1256], ["N", 0.8333, 0.5, 0.1256], ["N", 0.0, 0.8333, 0.1256], ["N", 1.0, 0.3333, 0.1256], ["Ga", 0.1667, 0.6667, 0.1678], ["Ga", 0.3333, 1.0, 0.1678], ["Ga", 0.1667, 0.1667, 0.1678], ["Ga", 0.3333, 0.5, 0.1678], ["Ga", 0.5, 0.8333, 0.1678], ["Ga", 0.5, 0.3333, 0.1678], ["Ga", 0.6667, 0.6667, 0.1678], ["Ga", 0.8333, 1.0, 0.1678], ["Ga", 0.6667, 0.1667, 0.1678], ["Ga", 0.8333, 0.5, 0.1678], ["Ga", 0.0, 0.8333, 0.1678], ["Ga", 1.0, 0.3333, 0.1678], ["N", 0.0, 0.5, 0.1815], ["N", 0.1667, 0.8333, 0.1815], ["N", 0.0, 0.0, 0.1815], ["N", 0.1667, 0.3333, 0.1815], ["N", 0.3333, 0.6667, 0.1815], ["N", 0.3333, 0.1667, 0.1815], ["N", 0.5, 0.5, 0.1815], ["N", 0.6667, 0.8333, 0.1815], ["N", 0.5, 0.0, 0.1815], ["N", 0.6667, 0.3333, 0.1815], ["N", 0.8333, 0.6667, 0.1815], ["N", 0.8333, 0.1667, 0.1815], ["Ga", 0.0, 0.5, 0.2237], ["Ga", 0.1667, 0.8333, 0.2237], ["Ga", 0.0, 0.0, 0.2237], ["Ga", 0.1667, 0.3333, 0.2237], ["Ga", 0.3333, 0.6667, 0.2237], ["Ga", 0.3333, 0.1667, 0.2237], ["Ga", 0.5, 0.5, 0.2237], ["Ga", 0.6667, 0.8333, 0.2237], ["Ga", 0.5, 0.0, 0.2237], ["Ga", 0.6667, 0.3333, 0.2237], ["Ga", 0.8333, 0.6667, 0.2237], ["Ga", 0.8333, 0.1667, 0.2237], ["N", 0.1667, 0.6667, 0.2375], ["N", 0.3333, 1.0, 0.2375], ["N", 0.1667, 0.1667, 0.2375], ["N", 0.3333, 0.5, 0.2375], ["N", 0.5, 0.8333, 0.2375], ["N", 0.5, 0.3333, 0.2375], ["N", 0.6667, 0.6667, 0.2375], ["N", 0.8333, 1.0, 0.2375], ["N", 0.6667, 0.1667, 0.2375], ["N", 0.8333, 0.5, 0.2375], ["N", 0.0, 0.8333, 0.2375], ["N", 1.0, 0.3333, 0.2375], ["H", 0.3333, 1.0, 0.2594], ["H", 0.1667, 0.1667, 0.2594], ["H", 0.3333, 0.5, 0.2594], ["H", 0.5, 0.8333, 0.2594], ["H", 0.6667, 0.6667, 0.2594], ["H", 0.6667, 0.1667, 0.2594], ["H", 0.8333, 0.5, 0.2594], ["H", 0.0, 0.8333, 0.2594], ["H", 1.0, 0.3333, 0.2594], ["Ti", 0.4221, 0.2954, 0.6642], ["N", 0.2274, 0.0669, 0.7529], ["O", 0.4823, 0.1632, 0.9151], ["O", 0.0921, 0.9615, 0.8008], ["Ti", 0.1358, 0.9775, 0.664], ["O", 0.7447, 0.4048, 0.848], ["O", 0.617, 0.3876, 0.8036], ["O", 0.0293, 0.5326, 0.9616], ["O", 0.9947, 0.674, 0.9138], ["O", 0.5615, 0.5769, 0.8686], ["O", 0.3502, 0.7578, 0.8553], ["Hf", 0.8063, 0.8219, 0.6725], ["N", 0.8243, 0.9939, 0.6972], ["N", 0.0162, 0.2234, 0.8011], ["Ti", 0.0485, 0.3894, 0.8899], ["O", 0.2074, 0.3894, 0.8666], ["Hf", 0.2748, 0.9653, 0.7891], ["O", 0.0116, 0.7366, 0.7525], ["Hf", 0.9786, 0.6461, 0.6721], ["O", 0.3427, 0.8581, 0.9137], ["O", 0.9889, 0.3138, 0.6998], ["O", 0.8462, 0.9475, 0.8304], ["O", 0.1108, 0.0815, 0.8534], ["Hf", 0.6675, 0.4867, 0.7157], ["O", 0.5278, 0.3116, 0.6949], ["Hf", 0.5273, 0.3453, 0.9312], ["O", 0.8392, 0.7315, 0.8701], ["O", 0.4679, 0.3576, 0.7452], ["O", 0.9301, 0.4682, 0.7947], ["O", 0.6784, 0.3594, 0.9615], ["Ti", 0.8593, 0.7583, 0.7649], ["O", 0.6804, 0.8206, 0.6432], ["Hf", 0.482, 0.859, 0.8846], ["O", 0.8549, 0.6852, 0.6451], ["Ti", 0.1685, 0.7121, 0.8461], ["Ti", 0.4112, 0.7849, 0.7379], ["O", 0.2167, 0.3549, 0.9606], ["O", 0.6188, 0.2874, 0.643], ["N", 0.2908, 0.8488, 0.7529], ["Hf", 0.5537, 0.1833, 0.8327], ["O", 0.3355, 0.6478, 0.6427], ["N", 0.2801, 0.5995, 0.7517], ["O", 0.8485, 0.4937, 0.7009], ["Hf", 0.0051, 0.8492, 0.9321], ["O", 0.0127, 0.4523, 0.7441], ["O", 0.1285, 0.3308, 0.6432], ["Ti", 0.8801, 0.2672, 0.788], ["N", 0.1804, 0.0245, 0.9093], ["O", 0.4261, 0.2314, 0.8631], ["N", 0.8022, 0.1628, 0.6441], ["Hf", 0.9483, 0.1601, 0.6695], ["O", 0.8094, 0.8107, 0.9203], ["Hf", 0.8571, 0.5034, 0.94], ["O", 0.5064, 0.5015, 0.9581], ["O", 0.2936, 0.3183, 0.8247], ["Ti", 0.3562, 0.0134, 0.9367], ["O", 0.7129, 0.6132, 0.7505], ["Ti", 0.7725, 0.9935, 0.7354], ["Ti", 0.6457, 0.1522, 0.6602], ["Hf", 0.0726, 0.1062, 0.7713], ["O", 0.1347, 0.8572, 0.8604], ["O", 0.7127, 0.3516, 0.7466], ["O", 0.4833, 0.9795, 0.646], ["O", 0.6835, 0.8971, 0.8754], ["Ti", 0.2008, 0.6915, 0.9391], ["O", 0.5947, 0.875, 0.7491], ["Ti", 0.242, 0.0477, 0.8692], ["O", 0.0121, 0.5366, 0.6441], ["O", 0.196, 0.5395, 0.9148], ["N", 0.2897, 0.3139, 0.6862], ["N", 0.1762, 0.8461, 0.9572], ["Hf", 0.1615, 0.891, 0.7236], ["O", 0.3096, 0.1377, 0.6418], ["Hf", 0.1676, 0.1899, 0.9324], ["O", 0.7031, 0.1909, 0.6978], ["Ti", 0.2985, 0.2288, 0.7251], ["O", 0.8693, 0.6748, 0.9615], ["O", 0.4825, 0.0186, 0.962], ["O", 0.2574, 0.5389, 0.6941], ["O", 0.9535, 0.65, 0.8363], ["O", 0.895, 0.402, 0.9063], ["Hf", 0.3654, 0.5451, 0.9344], ["O", 0.2624, 0.0592, 0.6962], ["Hf", 0.3297, 0.7932, 0.6668], ["O", 0.4483, 0.455, 0.6431], ["Hf", 0.7768, 0.0705, 0.845], ["N", 0.7323, 0.1756, 0.8127], ["O", 0.8269, 0.7006, 0.8027], ["Hf", 0.1259, 0.6385, 0.7673], ["N", 0.8907, 0.9425, 0.7562], ["Ti", 0.5616, 0.3009, 0.7691], ["O", 0.8283, 0.1791, 0.7497], ["O", 0.4476, 0.8381, 0.7001], ["Hf", 0.3959, 0.3983, 0.8634], ["Hf", 0.9542, 0.8517, 0.8354], ["O", 0.188, 0.7475, 0.805], ["O", 0.351, 0.0247, 0.8312], ["Ti", 0.1164, 0.248, 0.8371], ["Ti", 0.8465, 0.323, 0.7196], ["O", 0.3634, 0.3626, 0.9106], ["O", 0.5859, 0.0562, 0.8617], ["N", 0.0673, 0.5481, 0.8655], ["N", 0.1708, 0.2736, 0.741], ["N", 0.0062, 0.8444, 0.6907], ["Ti", 0.2872, 0.4541, 0.6635], ["O", 0.0287, 0.0215, 0.959], ["O", 0.1736, 0.8396, 0.6448], ["N", 0.3307, 0.6754, 0.9609], ["O", 0.503, 0.7073, 0.909], ["N", 0.9995, 0.0163, 0.648], ["Ti", 0.6931, 0.7437, 0.8897], ["Ti", 0.8124, 0.5123, 0.814], ["O", 0.7041, 0.4804, 0.9101], ["O", 0.9456, 0.2294, 0.8607], ["O", 0.6842, 0.6418, 0.6932], ["O", 0.0521, 0.2476, 0.9129], ["Ti", 0.1678, 0.4396, 0.7277], ["Hf", 0.8825, 0.5521, 0.8764], ["O", 0.3461, 0.1825, 0.9587], ["O", 0.4795, 0.1295, 0.7862], ["O", 0.1695, 0.738, 0.6958]]}, "structure_after_r2scan": {"lattice_angstrom": [[9.567, 5.524, 0.0], [-9.567, 5.524, 0.0], [0.0, 0.0, 46.445]], "sites_fractional": [["Ga", 0.9975, 0.4987, 0.6057], ["Ga", 0.162, 0.8292, 0.604], ["Ga", 0.9938, 0.9989, 0.6061], ["Ga", 0.1556, 0.3266, 0.6032], ["Ga", 0.331, 0.6605, 0.6019], ["Ga", 0.3262, 0.1605, 0.6029], ["Ga", 0.4925, 0.4935, 0.6036], ["Ga", 0.6643, 0.8291, 0.605], ["Ga", 0.492, 0.9914, 0.6046], ["Ga", 0.6585, 0.3252, 0.6037], ["Ga", 0.8298, 0.6633, 0.6053], ["Ga", 0.8238, 0.1613, 0.6034], ["N", 0.1644, 0.6647, 0.5902], ["N", 0.3288, 0.9947, 0.5902], ["N", 0.1604, 0.1629, 0.5901], ["N", 0.326, 0.492, 0.5895], ["N", 0.498, 0.8295, 0.5903], ["N", 0.4938, 0.3282, 0.59], ["N", 0.6614, 0.6592, 0.5908], ["N", 0.8296, 0.9969, 0.5901], ["N", 0.6565, 0.1585, 0.5895], ["N", 0.8276, 0.4947, 0.5915], ["N", 0.9965, 0.8322, 0.591], ["N", 0.9918, 0.331, 0.5903], ["Ga", 0.166, 0.6665, 0.5483], ["Ga", 0.3332, 0.9991, 0.5483], ["Ga", 0.1653, 0.1659, 0.5483], ["Ga", 0.3325, 0.4986, 0.5478], ["Ga", 0.5008, 0.8337, 0.5484], ["Ga", 0.4995, 0.3329, 0.5482], ["Ga", 0.6664, 0.6658, 0.5487], ["Ga", 0.8334, 0.9996, 0.5486], ["Ga", 0.6653, 0.1654, 0.5481], ["Ga", 0.8328, 0.4996, 0.549], ["Ga", 0.9995, 0.8338, 0.5489], ["Ga", 0.9987, 0.3335, 0.5484], ["N", 0.0, 0.5, 0.5344], ["N", 0.1667, 0.8333, 0.5344], ["N", 0.0, 0.0, 0.5344], ["N", 0.1667, 0.3333, 0.5344], ["N", 0.3333, 0.6667, 0.5344], ["N", 0.3333, 0.1667, 0.5344], ["N", 0.5, 0.5, 0.5344], ["N", 0.6667, 0.8333, 0.5344], ["N", 0.5, 0.0, 0.5344], ["N", 0.6667, 0.3333, 0.5344], ["N", 0.8333, 0.6667, 0.5344], ["N", 0.8333, 0.1667, 0.5344], ["Ga", 0.0, 0.5, 0.4923], ["Ga", 0.1667, 0.8333, 0.4923], ["Ga", 0.0, 0.0, 0.4923], ["Ga", 0.1667, 0.3333, 0.4923], ["Ga", 0.3333, 0.6667, 0.4923], ["Ga", 0.3333, 0.1667, 0.4923], ["Ga", 0.5, 0.5, 0.4923], ["Ga", 0.6667, 0.8333, 0.4923], ["Ga", 0.5, 0.0, 0.4923], ["Ga", 0.6667, 0.3333, 0.4923], ["Ga", 0.8333, 0.6667, 0.4923], ["Ga", 0.8333, 0.1667, 0.4923], ["N", 0.1667, 0.6667, 0.4785], ["N", 0.3333, 1.0, 0.4785], ["N", 0.1667, 0.1667, 0.4785], ["N", 0.3333, 0.5, 0.4785], ["N", 0.5, 0.8333, 0.4785], ["N", 0.5, 0.3333, 0.4785], ["N", 0.6667, 0.6667, 0.4785], ["N", 0.8333, 1.0, 0.4785], ["N", 0.6667, 0.1667, 0.4785], ["N", 0.8333, 0.5, 0.4785], ["N", 0.0, 0.8333, 0.4785], ["N", 1.0, 0.3333, 0.4785], ["Ga", 0.1667, 0.6667, 0.4363], ["Ga", 0.3333, 1.0, 0.4363], ["Ga", 0.1667, 0.1667, 0.4363], ["Ga", 0.3333, 0.5, 0.4363], ["Ga", 0.5, 0.8333, 0.4363], ["Ga", 0.5, 0.3333, 0.4363], ["Ga", 0.6667, 0.6667, 0.4363], ["Ga", 0.8333, 1.0, 0.4363], ["Ga", 0.6667, 0.1667, 0.4363], ["Ga", 0.8333, 0.5, 0.4363], ["Ga", 0.0, 0.8333, 0.4363], ["Ga", 1.0, 0.3333, 0.4363], ["N", 0.0, 0.5, 0.4226], ["N", 0.1667, 0.8333, 0.4226], ["N", 0.0, 0.0, 0.4226], ["N", 0.1667, 0.3333, 0.4226], ["N", 0.3333, 0.6667, 0.4226], ["N", 0.3333, 0.1667, 0.4226], ["N", 0.5, 0.5, 0.4226], ["N", 0.6667, 0.8333, 0.4226], ["N", 0.5, 0.0, 0.4226], ["N", 0.6667, 0.3333, 0.4226], ["N", 0.8333, 0.6667, 0.4226], ["N", 0.8333, 0.1667, 0.4226], ["Ga", 0.0, 0.5, 0.3804], ["Ga", 0.1667, 0.8333, 0.3804], ["Ga", 0.0, 0.0, 0.3804], ["Ga", 0.1667, 0.3333, 0.3804], ["Ga", 0.3333, 0.6667, 0.3804], ["Ga", 0.3333, 0.1667, 0.3804], ["Ga", 0.5, 0.5, 0.3804], ["Ga", 0.6667, 0.8333, 0.3804], ["Ga", 0.5, 0.0, 0.3804], ["Ga", 0.6667, 0.3333, 0.3804], ["Ga", 0.8333, 0.6667, 0.3804], ["Ga", 0.8333, 0.1667, 0.3804], ["N", 0.1667, 0.6667, 0.3666], ["N", 0.3333, 1.0, 0.3666], ["N", 0.1667, 0.1667, 0.3666], ["N", 0.3333, 0.5, 0.3666], ["N", 0.5, 0.8333, 0.3666], ["N", 0.5, 0.3333, 0.3666], ["N", 0.6667, 0.6667, 0.3666], ["N", 0.8333, 1.0, 0.3666], ["N", 0.6667, 0.1667, 0.3666], ["N", 0.8333, 0.5, 0.3666], ["N", 0.0, 0.8333, 0.3666], ["N", 1.0, 0.3333, 0.3666], ["H", 0.3333, 1.0, 0.3447], ["H", 0.1667, 0.1667, 0.3447], ["H", 0.3333, 0.5, 0.3447], ["H", 0.5, 0.8333, 0.3447], ["H", 0.6667, 0.6667, 0.3447], ["H", 0.6667, 0.1667, 0.3447], ["H", 0.8333, 0.5, 0.3447], ["H", 0.0, 0.8333, 0.3447], ["H", 1.0, 0.3333, 0.3447], ["Ga", 0.0115, 0.5108, 0.0007], ["Ga", 0.1725, 0.8386, 0.9971], ["Ga", 0.0123, 0.0059, 0.9981], ["Ga", 0.1801, 0.3413, 0.9986], ["Ga", 0.3365, 0.671, 0.0], ["Ga", 0.3388, 0.1708, 0.9985], ["Ga", 0.503, 0.5016, 0.9977], ["Ga", 0.6688, 0.8346, 0.006], ["Ga", 0.4991, 0.0035, 0.9996], ["Ga", 0.671, 0.3395, 0.0007], ["Ga", 0.8436, 0.6723, 0.9996], ["Ga", 0.8385, 0.1728, 0.0064], ["N", 0.1737, 0.675, 0.0149], ["N", 0.3354, 0.0049, 0.0141], ["N", 0.1724, 0.172, 0.0135], ["N", 0.3419, 0.5069, 0.0142], ["N", 0.5056, 0.84, 0.0141], ["N", 0.504, 0.3378, 0.0136], ["N", 0.6721, 0.6689, 0.0128], ["N", 0.8398, 0.0037, 0.0123], ["N", 0.6704, 0.1705, 0.0137], ["N", 0.8399, 0.5036, 0.0143], ["N", 0.0061, 0.8401, 0.0137], ["N", 0.0084, 0.3383, 0.0129], ["Ga", 0.1678, 0.6691, 0.0559], ["Ga", 0.3319, 0.0002, 0.0554], ["Ga", 0.1683, 0.1676, 0.0552], ["Ga", 0.3348, 0.501, 0.0555], ["Ga", 0.4984, 0.8338, 0.0564], ["Ga", 0.4992, 0.3334, 0.0554], ["Ga", 0.6669, 0.6641, 0.0559], ["Ga", 0.836, 0.0002, 0.0568], ["Ga", 0.6648, 0.167, 0.0564], ["Ga", 0.8344, 0.5007, 0.0558], ["Ga", 0.002, 0.8342, 0.0552], ["Ga", 0.004, 0.3366, 0.0561], ["N", 0.0, 0.5, 0.0697], ["N", 0.1667, 0.8333, 0.0697], ["N", 0.0, 0.0, 0.0697], ["N", 0.1667, 0.3333, 0.0697], ["N", 0.3333, 0.6667, 0.0697], ["N", 0.3333, 0.1667, 0.0697], ["N", 0.5, 0.5, 0.0697], ["N", 0.6667, 0.8333, 0.0697], ["N", 0.5, 0.0, 0.0697], ["N", 0.6667, 0.3333, 0.0697], ["N", 0.8333, 0.6667, 0.0697], ["N", 0.8333, 0.1667, 0.0697], ["Ga", 0.0, 0.5, 0.1118], ["Ga", 0.1667, 0.8333, 0.1118], ["Ga", 0.0, 0.0, 0.1118], ["Ga", 0.1667, 0.3333, 0.1118], ["Ga", 0.3333, 0.6667, 0.1118], ["Ga", 0.3333, 0.1667, 0.1118], ["Ga", 0.5, 0.5, 0.1118], ["Ga", 0.6667, 0.8333, 0.1118], ["Ga", 0.5, 0.0, 0.1118], ["Ga", 0.6667, 0.3333, 0.1118], ["Ga", 0.8333, 0.6667, 0.1118], ["Ga", 0.8333, 0.1667, 0.1118], ["N", 0.1667, 0.6667, 0.1256], ["N", 0.3333, 1.0, 0.1256], ["N", 0.1667, 0.1667, 0.1256], ["N", 0.3333, 0.5, 0.1256], ["N", 0.5, 0.8333, 0.1256], ["N", 0.5, 0.3333, 0.1256], ["N", 0.6667, 0.6667, 0.1256], ["N", 0.8333, 1.0, 0.1256], ["N", 0.6667, 0.1667, 0.1256], ["N", 0.8333, 0.5, 0.1256], ["N", 0.0, 0.8333, 0.1256], ["N", 1.0, 0.3333, 0.1256], ["Ga", 0.1667, 0.6667, 0.1678], ["Ga", 0.3333, 1.0, 0.1678], ["Ga", 0.1667, 0.1667, 0.1678], ["Ga", 0.3333, 0.5, 0.1678], ["Ga", 0.5, 0.8333, 0.1678], ["Ga", 0.5, 0.3333, 0.1678], ["Ga", 0.6667, 0.6667, 0.1678], ["Ga", 0.8333, 1.0, 0.1678], ["Ga", 0.6667, 0.1667, 0.1678], ["Ga", 0.8333, 0.5, 0.1678], ["Ga", 0.0, 0.8333, 0.1678], ["Ga", 1.0, 0.3333, 0.1678], ["N", 0.0, 0.5, 0.1815], ["N", 0.1667, 0.8333, 0.1815], ["N", 0.0, 0.0, 0.1815], ["N", 0.1667, 0.3333, 0.1815], ["N", 0.3333, 0.6667, 0.1815], ["N", 0.3333, 0.1667, 0.1815], ["N", 0.5, 0.5, 0.1815], ["N", 0.6667, 0.8333, 0.1815], ["N", 0.5, 0.0, 0.1815], ["N", 0.6667, 0.3333, 0.1815], ["N", 0.8333, 0.6667, 0.1815], ["N", 0.8333, 0.1667, 0.1815], ["Ga", 0.0, 0.5, 0.2237], ["Ga", 0.1667, 0.8333, 0.2237], ["Ga", 0.0, 0.0, 0.2237], ["Ga", 0.1667, 0.3333, 0.2237], ["Ga", 0.3333, 0.6667, 0.2237], ["Ga", 0.3333, 0.1667, 0.2237], ["Ga", 0.5, 0.5, 0.2237], ["Ga", 0.6667, 0.8333, 0.2237], ["Ga", 0.5, 0.0, 0.2237], ["Ga", 0.6667, 0.3333, 0.2237], ["Ga", 0.8333, 0.6667, 0.2237], ["Ga", 0.8333, 0.1667, 0.2237], ["N", 0.1667, 0.6667, 0.2375], ["N", 0.3333, 1.0, 0.2375], ["N", 0.1667, 0.1667, 0.2375], ["N", 0.3333, 0.5, 0.2375], ["N", 0.5, 0.8333, 0.2375], ["N", 0.5, 0.3333, 0.2375], ["N", 0.6667, 0.6667, 0.2375], ["N", 0.8333, 1.0, 0.2375], ["N", 0.6667, 0.1667, 0.2375], ["N", 0.8333, 0.5, 0.2375], ["N", 0.0, 0.8333, 0.2375], ["N", 1.0, 0.3333, 0.2375], ["H", 0.3333, 1.0, 0.2594], ["H", 0.1667, 0.1667, 0.2594], ["H", 0.3333, 0.5, 0.2594], ["H", 0.5, 0.8333, 0.2594], ["H", 0.6667, 0.6667, 0.2594], ["H", 0.6667, 0.1667, 0.2594], ["H", 0.8333, 0.5, 0.2594], ["H", 0.0, 0.8333, 0.2594], ["H", 1.0, 0.3333, 0.2594], ["Ti", 0.42, 0.295, 0.6653], ["N", 0.2349, 0.0667, 0.7541], ["O", 0.4863, 0.1624, 0.9149], ["O", 0.0893, 0.9492, 0.8006], ["Ti", 0.1295, 0.9726, 0.6643], ["O", 0.7423, 0.3991, 0.8477], ["O", 0.6174, 0.3769, 0.8024], ["O", 0.0291, 0.5284, 0.9616], ["O", 0.9956, 0.6717, 0.9131], ["O", 0.5606, 0.5722, 0.8676], ["O", 0.351, 0.7532, 0.8554], ["Hf", 0.8002, 0.8119, 0.6726], ["N", 0.8223, 0.9867, 0.6972], ["N", 0.015, 0.2177, 0.8018], ["Ti", 0.0476, 0.3853, 0.8888], ["O", 0.2095, 0.3873, 0.8667], ["Hf", 0.2759, 0.9572, 0.7894], ["O", 0.0139, 0.7326, 0.7526], ["Hf", 0.976, 0.6413, 0.6724], ["O", 0.3457, 0.8559, 0.9134], ["O", 0.992, 0.3083, 0.6992], ["O", 0.8478, 0.9405, 0.8296], ["O", 0.1141, 0.0782, 0.8529], ["Hf", 0.6663, 0.478, 0.7158], ["O", 0.5311, 0.3018, 0.6939], ["Hf", 0.5294, 0.343, 0.9312], ["O", 0.8356, 0.7205, 0.8694], ["O", 0.4739, 0.354, 0.7445], ["O", 0.9284, 0.4622, 0.7935], ["O", 0.6818, 0.3593, 0.9614], ["Ti", 0.8625, 0.7545, 0.7652], ["O", 0.678, 0.8151, 0.6431], ["Hf", 0.485, 0.8555, 0.8841], ["O", 0.8546, 0.681, 0.6448], ["Ti", 0.1693, 0.7063, 0.8457], ["Ti", 0.4161, 0.7859, 0.738], ["O", 0.2185, 0.352, 0.9605], ["O", 0.6145, 0.2785, 0.6423], ["N", 0.2898, 0.8439, 0.7522], ["Hf", 0.5548, 0.176, 0.8325], ["O", 0.3374, 0.6436, 0.6414], ["N", 0.2849, 0.5969, 0.7492], ["O", 0.8477, 0.4861, 0.7009], ["Hf", 0.0072, 0.8469, 0.9311], ["O", 0.0194, 0.4493, 0.7428], ["O", 0.1282, 0.3241, 0.6434], ["Ti", 0.8807, 0.2621, 0.7879], ["N", 0.185, 0.0215, 0.9092], ["O", 0.4255, 0.2267, 0.8625], ["N", 0.7955, 0.1547, 0.6436], ["Hf", 0.9404, 0.152, 0.6695], ["O", 0.8144, 0.8106, 0.9192], ["Hf", 0.8602, 0.5028, 0.9393], ["O", 0.5079, 0.5005, 0.9581], ["O", 0.2942, 0.3169, 0.8241], ["Ti", 0.3598, 0.0112, 0.9359], ["O", 0.7201, 0.6139, 0.7492], ["Ti", 0.777, 0.9902, 0.7357], ["Ti", 0.64, 0.1445, 0.6606], ["Hf", 0.0748, 0.1002, 0.7729], ["O", 0.1327, 0.8499, 0.8598], ["O", 0.711, 0.3407, 0.7464], ["O", 0.4786, 0.9711, 0.6461], ["O", 0.6836, 0.8889, 0.8744], ["Ti", 0.2058, 0.6905, 0.9387], ["O", 0.6001, 0.871, 0.7493], ["Ti", 0.2436, 0.0427, 0.8682], ["O", 0.0135, 0.5347, 0.6443], ["O", 0.1986, 0.5404, 0.9148], ["N", 0.2998, 0.3312, 0.6888], ["N", 0.1787, 0.8431, 0.9568], ["Hf", 0.1578, 0.8896, 0.7238], ["O", 0.3049, 0.1389, 0.6426], ["Hf", 0.1709, 0.1876, 0.9319], ["O", 0.7069, 0.1857, 0.6976], ["Ti", 0.2964, 0.2267, 0.7264], ["O", 0.872, 0.6745, 0.9612], ["O", 0.487, 0.0162, 0.9616], ["O", 0.2485, 0.5489, 0.6912], ["O", 0.955, 0.6413, 0.8357], ["O", 0.8962, 0.4003, 0.906], ["Hf", 0.3656, 0.5406, 0.9335], ["O", 0.2483, 0.063, 0.697], ["Hf", 0.3233, 0.7775, 0.6681], ["O", 0.4453, 0.4507, 0.6428], ["Hf", 0.7799, 0.0644, 0.8444], ["N", 0.7338, 0.1697, 0.8125], ["O", 0.8237, 0.6904, 0.8027], ["Hf", 0.1294, 0.6339, 0.7661], ["N", 0.899, 0.9402, 0.7554], ["Ti", 0.5581, 0.2858, 0.7685], ["O", 0.8313, 0.1752, 0.7498], ["O", 0.4498, 0.837, 0.7], ["Hf", 0.3961, 0.3938, 0.863], ["Hf", 0.9525, 0.8417, 0.8351], ["O", 0.1904, 0.7389, 0.8044], ["O", 0.3499, 0.0179, 0.8318], ["Ti", 0.1178, 0.2457, 0.8372], ["Ti", 0.8501, 0.3191, 0.7193], ["O", 0.3656, 0.3593, 0.9106], ["O", 0.5878, 0.0495, 0.861], ["N", 0.0671, 0.5396, 0.8647], ["N", 0.1683, 0.2682, 0.7423], ["N", 0.0015, 0.8385, 0.6909], ["Ti", 0.2854, 0.4553, 0.6632], ["O", 0.032, 0.0188, 0.9587], ["O", 0.171, 0.836, 0.6451], ["N", 0.3352, 0.673, 0.9604], ["O", 0.5054, 0.7034, 0.9088], ["N", 0.9947, 0.0106, 0.6477], ["Ti", 0.6929, 0.7372, 0.8892], ["Ti", 0.811, 0.5053, 0.813], ["O", 0.7043, 0.4778, 0.91], ["O", 0.9455, 0.2254, 0.8609], ["O", 0.6794, 0.6273, 0.6919], ["O", 0.0564, 0.2445, 0.9127], ["Ti", 0.1732, 0.4364, 0.7258], ["Hf", 0.8802, 0.5456, 0.8757], ["O", 0.3502, 0.1808, 0.9587], ["O", 0.4817, 0.1162, 0.787], ["O", 0.1657, 0.7375, 0.6963]]}, "definitions": "The barrier for holes is the channel's valence edge less the insulator's, and that for electrons is the insulator's conduction edge less the channel's. By our own rule, the glass's valence edge passes over one filled level for every 20 anions, which in oxides usually puts it 0.2 to 0.7 eV under the highest, and with nitrogen can put it further. Its conduction edge passes over up to as many empty levels that are spread over fewer than ten atoms.", "run_times": ["r²SCAN and HSE06 on the channel's crystal (4 atoms): 11 s on 16 vCPUs (Intel Xeon).", "melt, quench and vibrations of the glass with PET-MAD, 6 runs (107 atoms): 1,925 to 3,617 s each on 4 vCPUs (AMD EPYC).", "r²SCAN relaxation of the glass in the DFT code, 6 runs (107 atoms): 217 to 420 s each on 16 vCPUs (AMD EPYC).", "levels of the glass in the DFT code, once with HSE06 and twice with dielectric-dependent PBE0, 6 runs (107 atoms): 442 to 1,060 s each on 16 vCPUs (AMD EPYC, Intel Xeon).", "melt and quench of the insulator on the channel with PET-MAD, 10 runs (289 atoms): 718 to 3,308 s each on 16 vCPUs (AMD EPYC, Intel Xeon).", "r²SCAN relaxation of the stack in the DFT code, 10 runs (379 atoms): 534 to 1,065 s each on 16 vCPUs (AMD EPYC, Intel Xeon)."]}